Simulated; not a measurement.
{"formula": "Ca4Hf4O11", "space_group": "Pm", "property": "band gap under pressure", "method": {"name": "r²SCAN, from cells of slightly less and more volume with the shape and atoms relaxed, at 0 K", "program": "dft", "known_error": "In our tests of r²SCAN on nine mostly stiff crystals without moments, the gap's dE/d ln V was on average 1.0 eV from the measured one and its dE/dP 7 meV per GPa, though a soft crystal's error per GPa can be many times that."}, "notes": ["The slopes leave out spin–orbit coupling, which can change them."], "caution": "Some of these results are doubtful; see the notes after them.", "structure": {"cell": {"a": 5.575, "b": 7.962, "c": 5.728, "beta": 89.97}, "sites": [["Ca", "1a", 0, 0, 0], ["Ca", "1a", 0.4799, 0, 0.4953], ["Ca", "1b", 0.4967, 0.5, 0.5778], ["Ca", "1b", 0.9656, 0.5, 0.0968], ["Hf", "2c", 0.4896, 0.2503, 0.0442], ["Hf", "2c", 0.989, 0.2503, 0.547], ["O", "1a", 0.5932, 0, 0.0866], ["O", "1a", 0.8892, 0, 0.5868], ["O", "1b", 0.0859, 0.5, 0.5077], ["O", "2c", 0.1902, 0.1968, 0.2475], ["O", "2c", 0.293, 0.1988, 0.7482], ["O", "2c", 0.69, 0.2998, 0.344], ["O", "2c", 0.789, 0.3025, 0.8454]], "relaxed_in": "r²SCAN", "starting_structure": "a calculated one from the Open Quantum Materials Database"}, "values": {"gap_slope_with_pressure_meV_per_GPa": -5.0, "gap_slope_with_log_volume_eV": 0.72, "least_direct_gap_slope_with_log_volume_eV": 0.72, "hydrostatic_bulk_modulus_GPa": 146}, "ground_state": {"method": "r²SCAN", "program": "dft", "energy_above_hull_meV_per_atom": 68, "band_gap_eV": 0.93, "band_gap_with_spin_orbit_eV": 0.93, "magnetic_order": "none"}, "notes_on_the_results": {"notes": ["With 2% less and more volume (steps of 0.02 in ln V), and the shape and atoms relaxed, the pressure changes by +3.05 and −2.78 GPa, which is a bulk modulus of 146 GPa. Each 1% of volume changes a by 0.32%, b by 0.45% and c by 0.23%, and the angles too.", "The r²SCAN gap changes by −16 meV when squeezed and by +13 meV when stretched, so dE/d ln V is 0.72 eV and dE/dP is −5.0 meV per GPa.", "The gap stays direct, so the least direct gap has nearly the same slope.", "A slope of under 1 eV in the volume is within the method's error, so even its sign is unsure.", "The remaining notes are on the crystal's structure and ground state.", "At its size, the gap in r²SCAN is typically 20 to 40% too narrow, by our tests, and can be under half the real one."]}, "run_times": {"this_property": ["r²SCAN relaxation in a fixed cell, 7 runs (19 atoms, 150 k-points): from 40 s (3 steps) to 89 s (6 steps) on 16 vCPUs (AMD EPYC), summing to 7.2 min.", "r²SCAN single point with band energies, 3 runs (19 atoms, 96 k-points, bands at 59 k-points): 23 to 27 s each on 16 vCPUs (AMD EPYC), summing to 75 s.", "Together these used 2.3 vCPU-hours."]}}